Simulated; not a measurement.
{"formula": "K6MnTe4", "space_group": "P6_3mc", "property": "lattice thermal conductivity", "of": {"temperature_K": 600}, "method": {"name": "the phonons' Boltzmann equation with three-phonon, four-phonon and isotope scattering but none by spins, and wave-like tunnelling between branches, on forces from r²SCAN+rVV10", "program": "The DFT code, phono3py 4.13 and FourPhonon 1.3, with our own scripts for the force constants", "known_error": "In our tests near 300 K, some in PBEsol, crystals that were too anharmonic for this method or had imaginary modes came out at 0.3 to 4 times the measured value."}, "notes": ["The forces are those of the antiferromagnetic state that was calculated, at 0 K. Heat that the spins carry is left out, and so is their scattering of phonons. That scattering would lower the lattice's part, above all where the spins are disordered. In our test at 300 K, MnF₂, MnO and MnTe, and NiO and Fe₂O₃ with a U, came out at 0.7 to 1.4 times their measured conductivities, but Cr₂O₃ at 3.4 times.", "An element's sites are numbered in the order in which the structure lists them.", "Wavevectors q are in the reciprocal axes of the conventional cell.", "The values leave out spin–orbit coupling.", "The remaining notes are on the crystal's structure and ground state.", "Without a U, the gap in r²SCAN+rVV10 of a compound with moments on an open d shell can be several times too narrow.", "r²SCAN+rVV10 can choose the wrong magnetic order, or give one to a crystal that really has none."], "caution": "Some of these results are doubtful; see the notes after them.", "values": {"conductivity_W_per_m_K": null}, "structure": {"cell": {"a": 10.932, "c": 8.241}, "sites": [["K", "6c", 0.1481, 0.8519, 0], ["K", "6c", 0.4767, 0.5233, 0.3123], ["Mn", "2b", "1/3", "2/3", 0.6938], ["Te", "2b", "1/3", "2/3", 0.0299], ["Te", "6c", 0.194, 0.806, 0.5916]], "relaxed_in": "r²SCAN+rVV10", "starting_structure": "a measured one from the Crystallography Open Database"}, "ground_state": {"method": "r²SCAN+rVV10", "program": "dft", "energy_above_hull_meV_per_atom": 0, "magnetic_order": "antiferromagnetic"}, "notes_on_the_results": {"notes": ["The conductivity isn't settled, since in displacements as large as thermal motion's at 600 K the cubic forces are 38.7% of the harmonic ones, and we trust force constants of the lattice at rest only up to 30%. The fitted force constants give no imaginary phonon.", "Its phonons' widths are on average 8.1% of their frequencies, where we trust this perturbation theory only up to 8%. Without four-phonon scattering, whose calculated rates are unsure once they are so high, the mean width would be 4.8%. The solution itself came to 0.39 W/(m K), as a mean over directions. That and the figures below may be far off, and count as no values. In our tests, crystals that were too anharmonic mostly came out at 0.4 to 0.9 times their measured conductivities, but CuI at 4 times. The force constants were fitted to the forces in 64 randomly displaced supercells, with Born charges found by perturbation theory with PBEsol+U, on the crystal as relaxed in that, with a U of 3.9 eV on Mn.", "By direction, the solution came to 0.40 W/(m K) in the plane of a and b, and 0.38 along c.", "The heat capacity is 1.06 MJ/(m³ K). In displacements as large as classical thermal motion's, the cubic forces are 39% of the harmonic ones. The strongest bonds set that figure, which says little of a loosely held atom. Over all the modes, most of which carry little heat, the phonons' widths are on average 8.1% of their frequencies, and would be 4.8% without four-phonon scattering. Four-phonon collisions make 18% of the scattering of those that carry the heat.", "Half of the heat is carried by phonons below 22 cm⁻¹, and nine tenths below 61, in a spectrum that reaches 189. Half is carried by free paths of over 10 nm, in modes that hold 0.66% of the heat capacity. Half is carried by phonons that are faster than 1.4 km/s, and half by those that live longer than 5.4 ps. These medians follow whichever modes still carry the heat, so more scattering can raise them.", "By frequency, in steps of 10 cm⁻¹ from zero, the shares of the heat are 12, 27, 26, 11, 8, 5, 3, 2 and 1%, with 4% above 90. By branch, counted from the lowest at each wavevector, the first 6 carry 22, 19, 28, 2, 3 and 3%, and the other 60 together 22%.", "These are the 8 modes with the largest shares of the heat on this mesh of 441 wavevectors, each with its number of equivalent wavevectors, its frequency, speed and lifetime, and their joint share: branch 3 at q = (1/7, 0, 0), ×6, 16 cm⁻¹, 3.2 km/s, 15 ps, 7.5%; branch 3 at q = (1/7, 0, 1/9), ×12, 20 cm⁻¹, 2.9 km/s, 9.3 ps, 6.4%; branch 1 at q = (1/7, 0, 1/9), ×12, 9 cm⁻¹, 1.4 km/s, 23 ps, 3.7%; branch 1 at q = (1/7, 0, 0), ×6, 8 cm⁻¹, 1.6 km/s, 26 ps, 3.5%; branch 3 at q = (0, 0, 1/9), ×2, 11 cm⁻¹, 2.5 km/s, 33 ps, 3.2%; branch 2 at q = (1/7, 0, 1/9), ×12, 11 cm⁻¹, 1.6 km/s, 13 ps, 3.0%; branch 2 at q = (1/7, 0, 0), ×6, 9 cm⁻¹, 1.7 km/s, 18 ps, 2.5%; branch 3 at q = (1/7, 1/7, 1/9), ×12, 29 cm⁻¹, 2.5 km/s, 4.9 ps, 2.0%. The modes nearest Γ also stand for the longer waves that the mesh misses, so their shares, and those of the lowest frequencies, depend on the mesh. The four-phonon rates are sampled at random, so the lifetime and share of a mode that is scattered mostly that way can be far off.", "It would be 15% higher without four-phonon scattering, the same with one isotope of each element, and the same by relaxation times, which treat every collision as resisting the flow. Tunnelling between modes gives 36% of it, or 0.14 W/(m K), which is left out of the shares of the heat above. Our own correction for the longest sound waves, which phono3py's mesh samples poorly, gives 9% of the conductivity. In grains of 100 nm, whose walls scatter every phonon, it is 0.35 W/(m K), or 90% as much. That includes 0.14 W/(m K) of tunnelling, which was calculated again with the walls' scattering added to the modes' widths. Of the heat in those grains, tunnelling aside, half is carried below 26 cm⁻¹ and nine tenths below 66, and the lowest three branches carry 65%. With tunnelling, the conductivity within such a grain is 0.36 W/(m K) along a, 0.36 along b and 0.34 along c. Tunnelling isn't calculated again for the mean values without four-phonon scattering and with one isotope of each element, but is held at 0.14 W/(m K).", "By the fitted force constants, the lowest optical mode at Γ is 41 cm⁻¹, moving the atoms mostly perpendicular to c, with 68% of its kinetic energy on Te (52% on Te1 and 16% on Te2) and 30% on K (21% on K1); and the lowest mode of the waves that double the cell, at M, is 24 cm⁻¹, moving the atoms mostly perpendicular to c, with 66% of its kinetic energy on Te (45% on Te2 and 21% on Te1) and 26% on K (14% on K1 and 12% on K2). Under 40 cm⁻¹ the fit can be off by tens of cm⁻¹, and can hide a weak instability. A mode can be low because its atoms are heavy, so these shares needn't show which atom is held most loosely.", "At 600 K its phonons are strongly damped. Heat then also shifts their frequencies, which is left out, and can change the value by a third or more.", "A separate calculation of its harmonic spectrum, by frozen waves, found no imaginary mode at its own wavevectors.", "The remaining notes are on the crystal's structure and ground state.", "The spins lie 7.5 Å or more apart and hardly couple, so they would be paramagnetic at all but the lowest temperatures."]}, "run_times": {"this_property": ["Drawing of randomly displaced supercells: 2 s on 4 vCPUs (AMD EPYC).", "r²SCAN+rVV10 single point, 68 runs (spin-polarised): from 23 s (88 atoms, 2 k-points) to 5.2 min (110 atoms, 12 k-points) on 16 vCPUs (AMD EPYC), summing to 82 min.", "PBEsol+U single point (22 atoms, 3×3×3 k-mesh, spin-polarised): 46 s on 4 vCPUs (AMD EPYC).", "PBEsol+U relaxation, 2 runs (22 atoms, spin-polarised): 35 s (3×3×3 k-mesh, 6 steps) and 38 s (80 k-points, 2 steps) on 16 vCPUs (AMD EPYC).", "PBEsol+U single point with band energies, 2 runs (22 atoms, 80 k-points, spin-polarised): 34 s (bands at 5 k-points) and 60 s (bands at 33 k-points) on 16 vCPUs (AMD EPYC).", "PBEsol+U DFPT permittivity and Born charges with their ground state (22 atoms, 36 k-points, further k-points of its own for the field's response, spin-polarised): 2.7 min on 16 vCPUs (AMD EPYC).", "phono3py and FourPhonon, phonon Boltzmann transport with three-phonon scattering and randomly sampled four-phonon processes, after a fit of force constants to given forces (22 atoms, 441 three-phonon q-points): 3.7 min on 16 vCPUs (AMD EPYC).", "Together these used 24 vCPU-hours."]}}